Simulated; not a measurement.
{"formula": "Mn2CoInC", "space_group": "P4/mmm", "property": "optical response and colour of a metal", "method": {"name": "r²SCAN", "program": "dft", "known_error": "In our tests on 21 metals, its reflectance near 633 nm missed the measured one by 4 percentage points in the median, but by 19 to 28 in copper, TiN and AuAl₂, and in an earlier test by 38 in VN."}, "notes": ["The spectrum is that of independent particles, without local fields or spin–orbit coupling. The free electrons' damping isn't calculated, but taken as 0.1 eV. The transitions between bands are smeared by 0.1 eV, and their lifetimes, which would smooth peaks and dips, are left out.", "A reflectance is a flat surface's at normal incidence, and the colour is that of its mirror reflection in daylight. They and ε are means over polarisations. The film is free-standing and has that mean ε, and the sunlight is AM1.5G. The sphere is far smaller than the wavelength, and a value for a range is a mean over photon energy. The dip is the lowest clear local minimum from 390 to 750 nm, and its place is only rough.", "These are the figures of the magnetic order that is given, and can change much with that order. The plasma energy and colour can be far off if the moments are false.", "The lowest plasmon is taken as the first energy at which ε₁ rises through zero with an ε₂ under 2, or under 5 if that zero is sharp. The strongest peak of energy loss can lie far higher. Over 8 eV ε₁ often grazes zero, so the plasmon can be many eV wide, and another zero could have counted. Its energy hasn't been tested against measurement.", "The remaining notes are on the crystal's structure and ground state.", "r²SCAN puts the magnetic metals Cr, Fe and Co too low in energy beside many of their compounds, so one that has been made can seem unstable, most of all where that element is among its competing phases.", "r²SCAN can give a metal moments that are too large, or that the real one lacks, and can choose the wrong order.", "r²SCAN's large moments on Mn made several metals' volumes over 5% too large in our tests."], "structure": {"cell": {"a": 4.053, "c": 3.882}, "sites": [["Mn", "2e", 0, 0.5, 0.5], ["Co", "1a", 0, 0, 0], ["In", "1c", 0.5, 0.5, 0], ["C", "1b", 0, 0, 0.5]], "relaxed_in": "r²SCAN", "starting_structure": "a calculated one from the Alexandria database"}, "values": {"unscreened_plasma_energy_of_free_electrons_eV": 3.67, "least_unscreened_plasma_energy_over_polarisations_eV": 3.4, "polarisation_of_plasmon_and_onset": "across c", "lowest_plasmon_eV": 15.05, "interband_onset_eV": null, "reflectance_percent": {"450 nm": 41, "550 nm": 38, "633 nm": 44, "650 nm": 46}, "permittivity_at_633_nm": {"ε1": 1.1, "ε2": 12}, "dip_in_reflectance": {"wavelength_nm": 530, "reflectance_percent": 37}, "interband_ε2": {"0.5 eV": 46, "0.75 eV": 35, "1 eV": 28, "1.25 eV": 20, "1.5 eV": 18, "2 eV": 12, "3 eV": 12, "5 eV": 11}, "colour_CIELAB": {"L*": 69, "a*": 5, "b*": -1, "C*": 5}, "sunlight_absorbed_by_an_opaque_piece_percent": 49, "daylight_through_a_10_nm_film_percent": 38, "width_of_hyperbolic_range_eV": 0.0, "absorption_of_a_small_sphere_in_water_um2_per_um3": {"400 to 700 nm": 16, "700 to 1350 nm": 7.3}, "mean_interband_ε2_from_800_to_2500_nm": 28}, "ground_state": {"method": "r²SCAN", "program": "dft", "energy_above_hull_meV_per_atom": 109, "magnetic_order": "ferromagnetic"}, "notes_on_the_results": {"notes": ["The free electrons' plasma energy is 3.67 eV (3.8 across c and 3.4 along c). The plasmon is given for light polarised across c, where the crystal conducts best. That polarisation's ε₁ first rises through zero at 1.98 eV, but with an ε₂ of 13 that is too damped to count as a plasmon. The lowest zero that is sharp, or has little loss, is the plasmon at 15.05 eV.", "For light polarised across c, the ε₂ of the transitions between bands is already over 1 at 0.3 eV, the lowest energy that is looked at, so no onset is given. A clear window, in which it stays under 1 just above the plasmon, is looked for only where the plasmon lies under 5 eV.", "At 633 nm, depending on the polarisation, it reflects 47% across c and 40% along c, a contrast of 7 points.", "The absorption of a small sphere of it in water has no strong, clear peak between 0.5 and 5 eV, but rises to 41 μm² per μm³ by 5 eV. The sphere's plasmon needs ε₁ near −3.5 and a small ε₂.", "From 1.46 eV to 1.97 eV, ε₁ is negative for one polarisation and positive for another, and that is the widest of several such stretches. But to count as hyperbolic it has to be larger in size than ε₂ in both, and no such range is 0.05 eV wide. Within that stretch it comes nearest at 1.60 eV, where ε is −1.8 + 18i across c and 2.3 + 14i along c."]}, "run_times": {"this_property": ["r²SCAN single point with independent-particle optics (5 atoms, 1,728 k-points, 72 bands, k·p interpolation between the k-points, spin-polarised): 1.9 min on 4 vCPUs (AMD EPYC)."]}}